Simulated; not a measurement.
{"series": "Adatoms on monolayer InSe", "what_changes": "what is put in", "about": "These values are gathered from the members' own records, and the series may have further members that aren't given here. A pair of members is compared in the methods that have both. The methods disagree on it if two put it in opposite orders, each by more than any stated margin, and it's otherwise too close to tell if one is within that margin. Signs are counted likewise. A percentage is null where the mean size is within the margin. Agreement between methods doesn't show that they're right.", "quantities": [{"quantity": "the neutral defect's formation energy, with every element from its own phase, in eV", "methods_and_checks": ["Plane-wave DFT, of single defects or pairs in free-standing monolayers, in cells of 72 to 252 sites at Γ, with no spin–orbit coupling. Each charge's lowest shape and spin was searched for, and charged cells are corrected to a lone defect. HSE06, r²SCAN+rVV10 and rev-vdW-DF2 are relaxed on their own lattices. The screened hybrid, whose exact exchange follows the sheet's screening, is a single point on HSE06's structure. X_Y is X on a site of Y, v a vacancy, ad an adatom and i an interstitial. The levels missed their lab check, by about 15% of the gap against 12 that were measured on substrates, and ordered those no better than chance. HSE06's type of doping was right in 24 of 26 cases. No formation energy was checked against a measurement."], "members": [{"member": "H_ad", "note": "At the charge 0 the same atoms were 0.1 eV lower as another defect, in HSE06, which isn't counted.", "HSE06": 1.71, "r²SCAN+rVV10": 1.7, "rev-vdW-DF2": 1.54}, {"member": "Li_ad", "note": "A carrier spreads over the cell, so this value depends on the cell's size. In r²SCAN+rVV10 it moves by +0.33 eV from Γ to the zone's boundary.", "HSE06": -0.14, "r²SCAN+rVV10": -0.2, "rev-vdW-DF2": -0.57}, {"member": "B_ad", "note": "In HSE06 the neutral adatom has moved one of the sheet's atoms 1.5 Å off its site, so this isn't a plain adatom's value. At the charge 0 the same atoms were 0.8 eV lower as another defect, in HSE06, which isn't counted.", "HSE06": 3.98, "r²SCAN+rVV10": 3.95, "rev-vdW-DF2": 3.58}, {"member": "C_ad", "note": "In HSE06 the neutral adatom has moved one of the sheet's atoms 2.0 Å off its site, so this isn't a plain adatom's value. At the charge 0 the same atoms were 1.4 eV lower as another defect, in HSE06, which isn't counted.", "HSE06": 5.77, "r²SCAN+rVV10": 5.71, "rev-vdW-DF2": 5.17}, {"member": "N_ad", "note": "At the charge 0 the same atoms were 1.1 eV lower as another defect, in HSE06, which isn't counted.", "HSE06": 3.9, "r²SCAN+rVV10": 3.67, "rev-vdW-DF2": 3.55}, {"member": "O_ad", "note": "At the charge 0 the same atoms were 1.7 eV lower as another defect, in HSE06, which isn't counted.", "HSE06": 0.11, "r²SCAN+rVV10": -0.02, "rev-vdW-DF2": -0.19}, {"member": "F_ad", "note": "In HSE06 the neutral adatom has moved one of the sheet's atoms 1.7 Å off its site, so this isn't a plain adatom's value. At the charge 0 the same atoms were 0.8 eV lower as another defect, in HSE06, which isn't counted.", "HSE06": -1.34, "r²SCAN+rVV10": -1.41, "rev-vdW-DF2": -1.35}, {"member": "Na_ad", "note": "A carrier spreads over the cell, so this value depends on the cell's size. In r²SCAN+rVV10 it moves by +0.32 eV from Γ to the zone's boundary.", "HSE06": -0.27, "r²SCAN+rVV10": -0.39, "rev-vdW-DF2": -0.7}, {"member": "Mg_ad", "HSE06": 1.35, "r²SCAN+rVV10": 1.32, "rev-vdW-DF2": 1.05}, {"member": "Al_ad", "note": "A carrier spreads over the cell, so this value depends on the cell's size. In r²SCAN+rVV10 it moves by +0.31 eV from Γ to the zone's boundary. At the charge 0, r²SCAN+rVV10 has another shape or spin than HSE06, and rev-vdW-DF2 starts from that. At the charge 0 the same atoms were 0.1 eV lower as another defect, in HSE06, which isn't counted.", "HSE06": 2.26, "r²SCAN+rVV10": 2.46, "rev-vdW-DF2": 1.59}, {"member": "Si_ad", "note": "At the charge 0 the same atoms were 0.7 eV lower as another defect, in HSE06, which isn't counted.", "HSE06": 3.25, "r²SCAN+rVV10": 3.36, "rev-vdW-DF2": 2.89}, {"member": "P_ad", "note": "At the charge 0, r²SCAN+rVV10 has another shape or spin than HSE06, and rev-vdW-DF2 starts from that. At the charge 0 the same atoms were 0.7 eV lower as another defect, in HSE06, which isn't counted.", "HSE06": 2.51, "r²SCAN+rVV10": 2.55, "rev-vdW-DF2": 2.3}, {"member": "S_ad", "note": "In HSE06 the neutral adatom has moved one of the sheet's atoms 1.4 Å off its site, so this isn't a plain adatom's value.", "HSE06": 1.14, "r²SCAN+rVV10": 1.24}, {"member": "Cl_ad", "note": "In HSE06 the neutral adatom has moved one of the sheet's atoms 1.8 Å off its site, so this isn't a plain adatom's value.", "HSE06": 0.05, "r²SCAN+rVV10": -0.1, "rev-vdW-DF2": -0.08}, {"member": "K_ad", "note": "A carrier spreads over the cell, so this value depends on the cell's size. In r²SCAN+rVV10 it moves by +0.33 eV from Γ to the zone's boundary.", "HSE06": -0.85, "r²SCAN+rVV10": -1.03, "rev-vdW-DF2": -1.28}, {"member": "Sc_ad", "note": "In HSE06 the neutral adatom has moved one of the sheet's atoms 1.4 Å off its site, so this isn't a plain adatom's value.", "HSE06": 0.96, "r²SCAN+rVV10": 0.96}, {"member": "Ti_ad", "note": "At the charge 0, r²SCAN+rVV10 has another shape or spin than HSE06, and rev-vdW-DF2 starts from that.", "HSE06": 1.82, "r²SCAN+rVV10": 1.84, "rev-vdW-DF2": 1.65}, {"member": "V_ad", "note": "Its reservoir is a metal that HSE06 suits poorly.", "HSE06": 1.68, "r²SCAN+rVV10": 2.56, "rev-vdW-DF2": 2.86}, {"member": "Cr_ad", "note": "Its reservoir is a metal that HSE06 suits poorly.", "HSE06": 1.84, "r²SCAN+rVV10": 2.34, "rev-vdW-DF2": 2.66}, {"member": "Mn_ad", "note": "Its reservoir is a metal that HSE06 suits poorly. At the charge 0 the same atoms were 0.3 eV lower as another defect, in HSE06, which isn't counted.", "HSE06": 1.6, "r²SCAN+rVV10": 2.01, "rev-vdW-DF2": 2.54}, {"member": "Fe_ad", "note": "Its reservoir is a metal that HSE06 suits poorly. At the charge 0, r²SCAN+rVV10 has another shape or spin than HSE06, and rev-vdW-DF2 starts from that.", "HSE06": 2.34, "r²SCAN+rVV10": 2.62, "rev-vdW-DF2": 2.5}, {"member": "Co_ad", "note": "Its reservoir is a metal that HSE06 suits poorly. In HSE06 the neutral adatom has moved one of the sheet's atoms 1.2 Å off its site, so this isn't a plain adatom's value. At the charge 0, r²SCAN+rVV10 has another shape or spin than HSE06, and rev-vdW-DF2 starts from that.", "HSE06": 2.01, "r²SCAN+rVV10": 2.5, "rev-vdW-DF2": 2.36}, {"member": "Ni_ad", "note": "Its reservoir is a metal that HSE06 suits poorly. In HSE06 the neutral adatom has moved one of the sheet's atoms 1.4 Å off its site, so this isn't a plain adatom's value. At the charge 0 the same atoms were 0.5 eV lower as another defect, in HSE06, which isn't counted.", "HSE06": 1.92, "r²SCAN+rVV10": 2.69}, {"member": "Cu_ad", "note": "In HSE06 the neutral adatom has moved one of the sheet's atoms 1.4 Å off its site, so this isn't a plain adatom's value.", "HSE06": 1.96, "r²SCAN+rVV10": 2.28, "rev-vdW-DF2": 2.02}, {"member": "Ga_ad", "note": "A carrier spreads over the cell, so this value depends on the cell's size. In r²SCAN+rVV10 it moves by +0.33 eV from Γ to the zone's boundary.", "HSE06": 1.55, "r²SCAN+rVV10": 1.77, "rev-vdW-DF2": 0.95}, {"member": "Ge_ad", "note": "In HSE06 the neutral adatom has moved one of the sheet's atoms 1.3 Å off its site, so this isn't a plain adatom's value. At the charge 0 the same atoms were 0.2 eV lower as another defect, in HSE06, which isn't counted.", "HSE06": 2.66, "r²SCAN+rVV10": 2.79, "rev-vdW-DF2": 2.28}, {"member": "As_ad", "note": "At the charge 0 the same atoms were 0.3 eV lower as another defect, in HSE06, which isn't counted.", "HSE06": 2.25, "r²SCAN+rVV10": 2.39, "rev-vdW-DF2": 2.23}, {"member": "Se_ad", "HSE06": 1.21, "r²SCAN+rVV10": 1.38, "rev-vdW-DF2": 1.24}, {"member": "Br_ad", "note": "In HSE06 the neutral adatom has moved one of the sheet's atoms 1.8 Å off its site, so this isn't a plain adatom's value.", "HSE06": 0.31, "r²SCAN+rVV10": 0.43, "rev-vdW-DF2": 0.44}, {"member": "Rb_ad", "note": "A carrier spreads over the cell, so this value depends on the cell's size. In r²SCAN+rVV10 it moves by +0.33 eV from Γ to the zone's boundary.", "HSE06": -0.99, "r²SCAN+rVV10": -1.17, "rev-vdW-DF2": -1.39}, {"member": "Y_ad", "note": "In HSE06 the neutral adatom has moved one of the sheet's atoms 1.2 Å off its site, so this isn't a plain adatom's value. At the charge 0 the same atoms were 0.1 eV lower as another defect, in HSE06, which isn't counted.", "HSE06": 0.77, "r²SCAN+rVV10": 0.78, "rev-vdW-DF2": 0.65}, {"member": "Zr_ad", "note": "In HSE06 the neutral adatom has moved one of the sheet's atoms 1.9 Å off its site, so this isn't a plain adatom's value.", "HSE06": 1.63, "r²SCAN+rVV10": 1.6, "rev-vdW-DF2": 1.44}, {"member": "Nb_ad", "HSE06": 3.17, "r²SCAN+rVV10": 3.3, "rev-vdW-DF2": 3.06}, {"member": "Mo_ad", "note": "In HSE06 the neutral adatom has moved one of the sheet's atoms 1.2 Å off its site, so this isn't a plain adatom's value.", "HSE06": 3.85, "r²SCAN+rVV10": 4.04, "rev-vdW-DF2": 3.98}, {"member": "Ru_ad", "note": "Its reservoir is a metal that HSE06 suits poorly.", "HSE06": 2.87, "r²SCAN+rVV10": 3.4, "rev-vdW-DF2": 3.42}, {"member": "Pd_ad", "note": "Its reservoir is a metal that HSE06 suits poorly.", "HSE06": 0.76, "r²SCAN+rVV10": 1.28, "rev-vdW-DF2": 1.17}, {"member": "Ag_ad", "note": "In rev-vdW-DF2 a carrier spreads over the cell, unlike in HSE06.", "HSE06": 1.86, "r²SCAN+rVV10": 2.23, "rev-vdW-DF2": 1.74}, {"member": "In_ad", "note": "A carrier spreads over the cell, so this value depends on the cell's size. In r²SCAN+rVV10 it moves by +0.33 eV from Γ to the zone's boundary.", "HSE06": 1.2, "r²SCAN+rVV10": 1.32, "rev-vdW-DF2": 0.7}, {"member": "Sn_ad", "HSE06": 2.21, "r²SCAN+rVV10": 2.22, "rev-vdW-DF2": 1.75}, {"member": "Sb_ad", "HSE06": 2.45, "r²SCAN+rVV10": 2.55, "rev-vdW-DF2": 2.59}, {"member": "Te_ad", "note": "At the charge 0 the same atoms were 1.3 eV lower as another defect, in HSE06, which isn't counted.", "HSE06": 1.68, "r²SCAN+rVV10": 1.77, "rev-vdW-DF2": 1.68}, {"member": "I_ad", "note": "In HSE06 the neutral adatom has moved one of the sheet's atoms 1.8 Å off its site, so this isn't a plain adatom's value. At the charge 0, r²SCAN+rVV10 has another shape or spin than HSE06, and rev-vdW-DF2 starts from that.", "HSE06": 0.73, "r²SCAN+rVV10": 0.86, "rev-vdW-DF2": 0.82}, {"member": "Cs_ad", "note": "A carrier spreads over the cell, so this value depends on the cell's size. In r²SCAN+rVV10 it moves by +0.34 eV from Γ to the zone's boundary.", "HSE06": -1.21, "r²SCAN+rVV10": -1.41, "rev-vdW-DF2": -1.61}, {"member": "Hf_ad", "note": "In HSE06 the neutral adatom has moved one of the sheet's atoms 1.9 Å off its site, so this isn't a plain adatom's value. At the charge 0 the same atoms were 0.5 eV lower as another defect, in HSE06, which isn't counted.", "HSE06": 2.02, "r²SCAN+rVV10": 2.0, "rev-vdW-DF2": 1.76}, {"member": "Ta_ad", "note": "At the charge 0 the same atoms were 0.3 eV lower as another defect, in HSE06, which isn't counted.", "HSE06": 3.77, "r²SCAN+rVV10": 3.86, "rev-vdW-DF2": 3.48}, {"member": "W_ad", "HSE06": 4.91, "r²SCAN+rVV10": 4.89, "rev-vdW-DF2": 4.28}, {"member": "Re_ad", "note": "Its reservoir is a metal that HSE06 suits poorly.", "HSE06": 4.91, "r²SCAN+rVV10": 5.09, "rev-vdW-DF2": 4.71}, {"member": "Pt_ad", "note": "Its reservoir is a metal that HSE06 suits poorly.", "HSE06": 1.33, "r²SCAN+rVV10": 1.81, "rev-vdW-DF2": 1.62}, {"member": "Au_ad", "HSE06": 2.13, "r²SCAN+rVV10": 2.36, "rev-vdW-DF2": 2.03}, {"member": "Bi_ad", "HSE06": 2.23, "r²SCAN+rVV10": 2.27, "rev-vdW-DF2": 2.39}]}, {"quantity": "the (+1/0) level, in eV above the middle of each method's own gap", "methods_and_checks": ["Plane-wave DFT, of single defects or pairs in free-standing monolayers, in cells of 72 to 252 sites at Γ, with no spin–orbit coupling. Each charge's lowest shape and spin was searched for, and charged cells are corrected to a lone defect. HSE06, r²SCAN+rVV10 and rev-vdW-DF2 are relaxed on their own lattices. The screened hybrid, whose exact exchange follows the sheet's screening, is a single point on HSE06's structure. X_Y is X on a site of Y, v a vacancy, ad an adatom and i an interstitial. The levels missed their lab check, by about 15% of the gap against 12 that were measured on substrates, and ordered those no better than chance. HSE06's type of doping was right in 24 of 26 cases. No formation energy was checked against a measurement."], "members": [{"member": "H_ad", "note": "HSE06's gap is 2.27 eV. At the charge 0 the same atoms were 0.1 eV lower as another defect, in HSE06, which isn't counted.", "HSE06": 0.64, "screened hybrid": 0.62, "r²SCAN+rVV10": 0.49, "rev-vdW-DF2": 0.54}, {"member": "Li_ad", "note": "HSE06's gap is 2.27 eV. A carrier spreads over the cell, so this is a shallow, band-like level whose depth is mostly set by the cell's size, above all in the screened hybrid. In r²SCAN+rVV10 it moves by +0.33 eV from Γ to the zone's boundary.", "HSE06": 0.76, "screened hybrid": 0.85, "r²SCAN+rVV10": 0.68, "rev-vdW-DF2": 0.38}, {"member": "B_ad", "note": "HSE06's gap is 2.27 eV. In HSE06 the neutral adatom has moved one of the sheet's atoms 1.5 Å off its site, so this isn't a plain adatom's value. At the charge +1 the same atoms were 0.5 eV lower as another defect, in HSE06, which isn't counted. At the charge 0 the same atoms were 0.8 eV lower as another defect, in HSE06, which isn't counted.", "HSE06": -0.23, "screened hybrid": -0.3, "r²SCAN+rVV10": -0.43, "rev-vdW-DF2": -0.19}, {"member": "C_ad", "note": "HSE06's gap is 2.27 eV. In HSE06 the neutral adatom has moved one of the sheet's atoms 2.0 Å off its site, so this isn't a plain adatom's value. At the charge +1 the same atoms were 0.9 eV lower as another defect, in HSE06, which isn't counted. At the charge 0 the same atoms were 1.4 eV lower as another defect, in HSE06, which isn't counted.", "HSE06": -0.48, "screened hybrid": -0.48, "r²SCAN+rVV10": -0.55, "rev-vdW-DF2": -0.43}, {"member": "N_ad", "note": "HSE06's gap is 2.27 eV. At the charge +1 the same atoms were 0.5 eV lower as another defect, in HSE06, which isn't counted. At the charge 0 the same atoms were 1.1 eV lower as another defect, in HSE06, which isn't counted.", "HSE06": -0.72, "screened hybrid": -0.71, "r²SCAN+rVV10": -0.82, "rev-vdW-DF2": -0.66}, {"member": "O_ad", "note": "HSE06's gap is 2.27 eV. In HSE06 and the screened hybrid the perfect sheet's own level for trapped holes is deeper than this one or within 0.2 eV of it, so in this step the defect holds them little better, if at all. At the charge 0 the same atoms were 1.7 eV lower as another defect, in HSE06, which isn't counted.", "HSE06": -1.38, "screened hybrid": -1.39, "r²SCAN+rVV10": -1.32}, {"member": "F_ad", "note": "HSE06's gap is 2.27 eV. In HSE06 the neutral adatom has moved one of the sheet's atoms 1.7 Å off its site, so this isn't a plain adatom's value. At the charge 0 the same atoms were 0.8 eV lower as another defect, in HSE06, which isn't counted.", "HSE06": 0.18, "screened hybrid": 0.08, "r²SCAN+rVV10": 0.09, "rev-vdW-DF2": 0.26}, {"member": "Na_ad", "note": "HSE06's gap is 2.27 eV. A carrier spreads over the cell, so this is a shallow, band-like level whose depth is mostly set by the cell's size, above all in the screened hybrid. In r²SCAN+rVV10 it moves by +0.32 eV from Γ to the zone's boundary.", "HSE06": 0.76, "screened hybrid": 0.86, "r²SCAN+rVV10": 0.68, "rev-vdW-DF2": 0.38}, {"member": "Mg_ad", "note": "HSE06's gap is 2.27 eV.", "HSE06": 0.49, "screened hybrid": 0.47, "r²SCAN+rVV10": 0.42, "rev-vdW-DF2": 0.49}, {"member": "Al_ad", "note": "HSE06's gap is 2.27 eV. A carrier spreads over the cell, so this is a shallow, band-like level whose depth is mostly set by the cell's size, above all in the screened hybrid. In r²SCAN+rVV10 it moves by +0.30 eV from Γ to the zone's boundary. At the charge 0, r²SCAN+rVV10 has another shape or spin than HSE06, and rev-vdW-DF2 starts from that. At the charge 0 the same atoms were 0.1 eV lower as another defect, in HSE06, which isn't counted.", "HSE06": 0.76, "screened hybrid": 0.86, "r²SCAN+rVV10": 0.68, "rev-vdW-DF2": 0.4}, {"member": "Si_ad", "note": "HSE06's gap is 2.27 eV. At the charge 0 the same atoms were 0.7 eV lower as another defect, in HSE06, which isn't counted.", "HSE06": 0.13, "screened hybrid": 0.15, "r²SCAN+rVV10": 0.11, "rev-vdW-DF2": 0.08}, {"member": "P_ad", "note": "HSE06's gap is 2.27 eV. At the charge 0, r²SCAN+rVV10 has another shape or spin than HSE06, and rev-vdW-DF2 starts from that. At the charge +1 the same atoms were 0.2 eV lower as another defect, in r²SCAN+rVV10's rough search, which isn't counted. At the charge 0 the same atoms were 0.7 eV lower as another defect, in HSE06, which isn't counted.", "HSE06": -0.51, "screened hybrid": -0.52, "r²SCAN+rVV10": -0.61, "rev-vdW-DF2": -0.65}, {"member": "S_ad", "note": "HSE06's gap is 2.27 eV. In HSE06 the neutral adatom has moved one of the sheet's atoms 1.4 Å off its site, so this isn't a plain adatom's value. In HSE06 and the screened hybrid the perfect sheet's own level for trapped holes is deeper than this one or within 0.2 eV of it, so in this step the defect holds them little better, if at all. At the charge +1 the same atoms were 0.2 eV lower as another defect, in r²SCAN+rVV10's rough search, which isn't counted.", "HSE06": -1.26, "screened hybrid": -1.29, "r²SCAN+rVV10": -1.23, "rev-vdW-DF2": -0.94}, {"member": "Cl_ad", "note": "HSE06's gap is 2.27 eV. In HSE06 the neutral adatom has moved one of the sheet's atoms 1.8 Å off its site, so this isn't a plain adatom's value.", "HSE06": 0.22, "screened hybrid": 0.16, "r²SCAN+rVV10": 0.12, "rev-vdW-DF2": 0.23}, {"member": "K_ad", "note": "HSE06's gap is 2.27 eV. A carrier spreads over the cell, so this is a shallow, band-like level whose depth is mostly set by the cell's size, above all in the screened hybrid. In r²SCAN+rVV10 it moves by +0.33 eV from Γ to the zone's boundary.", "HSE06": 0.78, "screened hybrid": 0.87, "r²SCAN+rVV10": 0.7, "rev-vdW-DF2": 0.4}, {"member": "Sc_ad", "note": "HSE06's gap is 2.27 eV. In HSE06 the neutral adatom has moved one of the sheet's atoms 1.4 Å off its site, so this level may join two forms. At the charge +1, r²SCAN+rVV10 has another shape or spin than HSE06, and rev-vdW-DF2 starts from that.", "HSE06": 0.42, "screened hybrid": 0.39, "r²SCAN+rVV10": 0.31}, {"member": "Ti_ad", "note": "HSE06's gap is 2.27 eV. At the charge 0, r²SCAN+rVV10 has another shape or spin than HSE06, and rev-vdW-DF2 starts from that.", "HSE06": 0.34, "screened hybrid": 0.32, "r²SCAN+rVV10": -0.08, "rev-vdW-DF2": -0.12}, {"member": "V_ad", "note": "HSE06's gap is 2.27 eV. At the charge +1, r²SCAN+rVV10 has another shape or spin than HSE06, and rev-vdW-DF2 starts from that.", "HSE06": 0.1, "screened hybrid": 0.04, "r²SCAN+rVV10": -0.09, "rev-vdW-DF2": -0.04}, {"member": "Cr_ad", "note": "HSE06's gap is 2.27 eV.", "HSE06": 0.54, "screened hybrid": 0.49, "r²SCAN+rVV10": 0.26, "rev-vdW-DF2": 0.14}, {"member": "Mn_ad", "note": "HSE06's gap is 2.27 eV. At the charge +1, r²SCAN+rVV10 has another shape or spin than HSE06, and rev-vdW-DF2 starts from that. At the charge 0 the same atoms were 0.3 eV lower as another defect, in HSE06, which isn't counted.", "HSE06": 0.46, "screened hybrid": 0.54, "r²SCAN+rVV10": 0.28, "rev-vdW-DF2": 0.37}, {"member": "Fe_ad", "note": "HSE06's gap is 2.27 eV. At the charge 0, r²SCAN+rVV10 has another shape or spin than HSE06, and rev-vdW-DF2 starts from that.", "HSE06": 0.59, "screened hybrid": 0.6, "r²SCAN+rVV10": 0.09, "rev-vdW-DF2": -0.02}, {"member": "Co_ad", "note": "HSE06's gap is 2.27 eV. In HSE06 the neutral adatom has moved one of the sheet's atoms 1.2 Å off its site, so this level may join two forms. At the charge +1, r²SCAN+rVV10 has another shape or spin than HSE06, and rev-vdW-DF2 starts from that. At the charge 0, r²SCAN+rVV10 has another shape or spin than HSE06, and rev-vdW-DF2 starts from that.", "HSE06": 0.62, "screened hybrid": 0.57, "r²SCAN+rVV10": 0.2, "rev-vdW-DF2": -0.15}, {"member": "Ni_ad", "note": "HSE06's gap is 2.27 eV. In HSE06 the neutral adatom has moved one of the sheet's atoms 1.4 Å off its site, so this level may join two forms. At the charge 0 the same atoms were 0.5 eV lower as another defect, in HSE06, which isn't counted.", "HSE06": 0.55, "screened hybrid": 0.54, "r²SCAN+rVV10": 0.48}, {"member": "Cu_ad", "note": "HSE06's gap is 2.27 eV. In HSE06 the neutral adatom has moved one of the sheet's atoms 1.4 Å off its site, so this level may join two forms.", "HSE06": 0.65, "screened hybrid": 0.64, "r²SCAN+rVV10": 0.54, "rev-vdW-DF2": 0.54}, {"member": "Ga_ad", "note": "HSE06's gap is 2.27 eV. A carrier spreads over the cell, so this is a shallow, band-like level whose depth is mostly set by the cell's size, above all in the screened hybrid. In r²SCAN+rVV10 it moves by +0.33 eV from Γ to the zone's boundary.", "HSE06": 0.76, "screened hybrid": 0.85, "r²SCAN+rVV10": 0.68, "rev-vdW-DF2": 0.39}, {"member": "Ge_ad", "note": "HSE06's gap is 2.27 eV. In HSE06 the neutral adatom has moved one of the sheet's atoms 1.3 Å off its site, so this level may join two forms. At the charge 0 the same atoms were 0.2 eV lower as another defect, in HSE06, which isn't counted.", "HSE06": 0.25, "screened hybrid": 0.27, "r²SCAN+rVV10": 0.21, "rev-vdW-DF2": 0.16}, {"member": "As_ad", "note": "HSE06's gap is 2.27 eV. At the charge 0 the same atoms were 0.3 eV lower as another defect, in HSE06, which isn't counted.", "HSE06": -0.32, "screened hybrid": -0.34, "r²SCAN+rVV10": -0.38, "rev-vdW-DF2": -0.37}, {"member": "Se_ad", "note": "HSE06's gap is 2.27 eV.", "HSE06": -1.01, "screened hybrid": -1.05, "rev-vdW-DF2": -0.91}, {"member": "Br_ad", "note": "HSE06's gap is 2.27 eV. In HSE06 the neutral adatom has moved one of the sheet's atoms 1.8 Å off its site, so this isn't a plain adatom's value.", "HSE06": 0.22, "screened hybrid": 0.17, "r²SCAN+rVV10": 0.14, "rev-vdW-DF2": 0.24}, {"member": "Rb_ad", "note": "HSE06's gap is 2.27 eV. A carrier spreads over the cell, so this is a shallow, band-like level whose depth is mostly set by the cell's size, above all in the screened hybrid. In r²SCAN+rVV10 it moves by +0.33 eV from Γ to the zone's boundary.", "HSE06": 0.78, "screened hybrid": 0.87, "r²SCAN+rVV10": 0.7, "rev-vdW-DF2": 0.4}, {"member": "Y_ad", "note": "HSE06's gap is 2.27 eV. In HSE06 the neutral adatom has moved one of the sheet's atoms 1.2 Å off its site, so this level may join two forms. At the charge 0 the same atoms were 0.1 eV lower as another defect, in HSE06, which isn't counted.", "HSE06": 0.48, "screened hybrid": 0.44, "r²SCAN+rVV10": 0.35, "rev-vdW-DF2": 0.48}, {"member": "Zr_ad", "note": "HSE06's gap is 2.27 eV. In HSE06 the neutral adatom has moved one of the sheet's atoms 1.9 Å off its site, so this level may join two forms.", "HSE06": -0.3, "screened hybrid": -0.27, "r²SCAN+rVV10": -0.55, "rev-vdW-DF2": -0.43}, {"member": "Nb_ad", "note": "HSE06's gap is 2.27 eV.", "HSE06": -0.04, "screened hybrid": -0.08, "r²SCAN+rVV10": -0.06}, {"member": "Mo_ad", "note": "HSE06's gap is 2.27 eV. In HSE06 the neutral adatom has moved one of the sheet's atoms 1.2 Å off its site, so this level may join two forms. At the charge +1, r²SCAN+rVV10 has another shape or spin than HSE06, and rev-vdW-DF2 starts from that.", "HSE06": -0.07, "screened hybrid": -0.03, "r²SCAN+rVV10": -0.45, "rev-vdW-DF2": -0.07}, {"member": "Ru_ad", "note": "HSE06's gap is 2.27 eV.", "HSE06": -0.4, "screened hybrid": -0.43, "r²SCAN+rVV10": -0.64, "rev-vdW-DF2": -0.6}, {"member": "Pd_ad", "note": "HSE06's gap is 2.27 eV. In HSE06 and the screened hybrid the perfect sheet's own level for trapped holes is deeper than this one or within 0.2 eV of it, so in this step the defect holds them little better, if at all.", "HSE06": -1.18, "screened hybrid": -1.21, "r²SCAN+rVV10": -1.19, "rev-vdW-DF2": -0.94}, {"member": "Ag_ad", "note": "HSE06's gap is 2.27 eV. In rev-vdW-DF2 a carrier spreads over the cell, unlike in HSE06.", "HSE06": 0.62, "screened hybrid": 0.69, "r²SCAN+rVV10": 0.5, "rev-vdW-DF2": 0.29}, {"member": "In_ad", "note": "HSE06's gap is 2.27 eV. A carrier spreads over the cell, so this is a shallow, band-like level whose depth is mostly set by the cell's size, above all in the screened hybrid. In r²SCAN+rVV10 it moves by +0.33 eV from Γ to the zone's boundary.", "HSE06": 0.76, "screened hybrid": 0.85, "r²SCAN+rVV10": 0.68, "rev-vdW-DF2": 0.39}, {"member": "Sn_ad", "note": "HSE06's gap is 2.27 eV.", "HSE06": 0.34, "screened hybrid": 0.4, "r²SCAN+rVV10": 0.23, "rev-vdW-DF2": 0.14}, {"member": "Sb_ad", "note": "HSE06's gap is 2.27 eV.", "HSE06": 0.13, "screened hybrid": 0.11, "r²SCAN+rVV10": 0.07, "rev-vdW-DF2": 0.26}, {"member": "Te_ad", "note": "HSE06's gap is 2.27 eV. At the charge 0 the same atoms were 1.3 eV lower as another defect, in HSE06, which isn't counted.", "HSE06": -0.47, "screened hybrid": -0.45, "r²SCAN+rVV10": -0.57, "rev-vdW-DF2": -0.45}, {"member": "I_ad", "note": "HSE06's gap is 2.27 eV. In HSE06 the neutral adatom has moved one of the sheet's atoms 1.8 Å off its site, so this isn't a plain adatom's value. At the charge 0, r²SCAN+rVV10 has another shape or spin than HSE06, and rev-vdW-DF2 starts from that.", "HSE06": -0.1, "screened hybrid": -0.15, "r²SCAN+rVV10": -0.16, "rev-vdW-DF2": -0.04}, {"member": "Cs_ad", "note": "HSE06's gap is 2.27 eV. A carrier spreads over the cell, so this is a shallow, band-like level whose depth is mostly set by the cell's size, above all in the screened hybrid. In r²SCAN+rVV10 it moves by +0.34 eV from Γ to the zone's boundary.", "HSE06": 0.79, "screened hybrid": 0.88, "r²SCAN+rVV10": 0.71, "rev-vdW-DF2": 0.41}, {"member": "Hf_ad", "note": "HSE06's gap is 2.27 eV. In HSE06 the neutral adatom has moved one of the sheet's atoms 1.9 Å off its site, so this isn't a plain adatom's value. At the charge +1, r²SCAN+rVV10 has another shape or spin than HSE06, and rev-vdW-DF2 starts from that. At the charge 0 the same atoms were 0.5 eV lower as another defect, in HSE06, which isn't counted.", "HSE06": -0.38, "screened hybrid": -0.38, "r²SCAN+rVV10": -0.5, "rev-vdW-DF2": -0.38}, {"member": "Ta_ad", "note": "HSE06's gap is 2.27 eV. At the charge 0 the same atoms were 0.3 eV lower as another defect, in HSE06, which isn't counted.", "HSE06": 0.22, "screened hybrid": 0.18, "r²SCAN+rVV10": 0.14}, {"member": "W_ad", "note": "HSE06's gap is 2.27 eV.", "HSE06": -0.27, "screened hybrid": -0.23, "r²SCAN+rVV10": -0.43, "rev-vdW-DF2": -0.42}, {"member": "Re_ad", "note": "HSE06's gap is 2.27 eV.", "HSE06": -0.02, "screened hybrid": 0.02, "r²SCAN+rVV10": -0.16, "rev-vdW-DF2": -0.23}, {"member": "Pt_ad", "note": "HSE06's gap is 2.27 eV.", "HSE06": -1.0, "screened hybrid": -1.02, "r²SCAN+rVV10": -1.01, "rev-vdW-DF2": -0.82}, {"member": "Au_ad", "note": "HSE06's gap is 2.27 eV.", "HSE06": 0.21, "screened hybrid": 0.16, "r²SCAN+rVV10": 0.04, "rev-vdW-DF2": 0.16}, {"member": "Bi_ad", "note": "HSE06's gap is 2.27 eV.", "HSE06": 0.12, "screened hybrid": 0.06, "r²SCAN+rVV10": 0.02, "rev-vdW-DF2": 0.22}]}, {"quantity": "the (0/-1) level, in eV above the middle of each method's own gap", "methods_and_checks": ["Plane-wave DFT, of single defects or pairs in free-standing monolayers, in cells of 72 to 252 sites at Γ, with no spin–orbit coupling. Each charge's lowest shape and spin was searched for, and charged cells are corrected to a lone defect. HSE06, r²SCAN+rVV10 and rev-vdW-DF2 are relaxed on their own lattices. The screened hybrid, whose exact exchange follows the sheet's screening, is a single point on HSE06's structure. X_Y is X on a site of Y, v a vacancy, ad an adatom and i an interstitial. The levels missed their lab check, by about 15% of the gap against 12 that were measured on substrates, and ordered those no better than chance. HSE06's type of doping was right in 24 of 26 cases. No formation energy was checked against a measurement."], "members": [{"member": "H_ad", "note": "HSE06's gap is 2.27 eV. At the charge 0 the same atoms were 0.1 eV lower as another defect, in HSE06, which isn't counted. At the charge -1 the same atoms were 0.7 eV lower as another defect, in r²SCAN+rVV10's rough search, which isn't counted.", "HSE06": 0.71, "screened hybrid": 0.72, "r²SCAN+rVV10": 0.66, "rev-vdW-DF2": 0.74}, {"member": "Li_ad", "note": "HSE06's gap is 2.27 eV. A carrier spreads over the cell at one of the two charges, so this value depends on the cell's size. In r²SCAN+rVV10 it moves by -0.31 eV from Γ to the zone's boundary.", "HSE06": 1.4, "screened hybrid": 1.35, "r²SCAN+rVV10": 1.29, "rev-vdW-DF2": 1.53}, {"member": "B_ad", "note": "HSE06's gap is 2.27 eV. In HSE06 the neutral adatom has moved one of the sheet's atoms 1.5 Å off its site, so this isn't a plain adatom's value. At the charge 0 the same atoms were 0.8 eV lower as another defect, in HSE06, which isn't counted. At the charge -1 the same atoms were 0.5 eV lower as another defect, in HSE06, which isn't counted.", "HSE06": 0.44, "screened hybrid": 0.45, "r²SCAN+rVV10": 0.39, "rev-vdW-DF2": 0.47}, {"member": "C_ad", "note": "HSE06's gap is 2.27 eV. In HSE06 the neutral adatom has moved one of the sheet's atoms 2.0 Å off its site, so this isn't a plain adatom's value. At the charge 0 the same atoms were 1.4 eV lower as another defect, in HSE06, which isn't counted. At the charge -1 the same atoms were 1.6 eV lower as another defect, in HSE06, which isn't counted.", "HSE06": 0.72, "screened hybrid": 0.63, "r²SCAN+rVV10": 0.63, "rev-vdW-DF2": 0.85}, {"member": "N_ad", "note": "HSE06's gap is 2.27 eV. At the charge 0 the same atoms were 1.1 eV lower as another defect, in HSE06, which isn't counted. At the charge -1 the same atoms were 1.0 eV lower as another defect, in HSE06, which isn't counted.", "HSE06": 0.98, "screened hybrid": 1.03, "r²SCAN+rVV10": 0.87, "rev-vdW-DF2": 0.77}, {"member": "O_ad", "note": "No such level was found in or near the gap."}, {"member": "F_ad", "note": "HSE06's gap is 2.27 eV. In HSE06 the neutral adatom has moved one of the sheet's atoms 1.7 Å off its site, so this level may join two forms. At the charge 0 the same atoms were 0.8 eV lower as another defect, in HSE06, which isn't counted. At the charge -1 the same atoms were 1.6 eV lower as another defect, in r²SCAN+rVV10's rough search, which isn't counted.", "HSE06": 0.29, "screened hybrid": 0.23, "r²SCAN+rVV10": 0.09, "rev-vdW-DF2": 0.17}, {"member": "Na_ad", "note": "HSE06's gap is 2.27 eV. A carrier spreads over the cell at one of the two charges, so this value depends on the cell's size. In r²SCAN+rVV10 it moves by -0.29 eV from Γ to the zone's boundary. At the charge -1 the carrier is lower when spread over the cell in HSE06, where a higher state that holds it is counted.", "HSE06": 1.63, "screened hybrid": 1.58, "r²SCAN+rVV10": 1.51}, {"member": "Mg_ad", "note": "HSE06's gap is 2.27 eV. At the charge -1 the carrier is lower when spread over the cell in HSE06, where a higher state that holds it is counted.", "HSE06": 1.53, "screened hybrid": 1.58, "r²SCAN+rVV10": 1.38}, {"member": "Al_ad", "note": "HSE06's gap is 2.27 eV. A carrier spreads over the cell at one of the two charges, so this value depends on the cell's size. In r²SCAN+rVV10 it moves by -0.29 eV from Γ to the zone's boundary. At the charge 0, r²SCAN+rVV10 has another shape or spin than HSE06, and rev-vdW-DF2 starts from that. At the charge 0 the same atoms were 0.1 eV lower as another defect, in HSE06, which isn't counted.", "HSE06": 1.18, "rev-vdW-DF2": 1.4}, {"member": "Si_ad", "note": "HSE06's gap is 2.27 eV. At the charge 0 the same atoms were 0.7 eV lower as another defect, in HSE06, which isn't counted. At the charge -1 the same atoms were 1.0 eV lower as another defect, in HSE06, which isn't counted.", "HSE06": 0.93, "screened hybrid": 0.88, "r²SCAN+rVV10": 0.74, "rev-vdW-DF2": 0.86}, {"member": "P_ad", "note": "HSE06's gap is 2.27 eV. At the charge 0, r²SCAN+rVV10 has another shape or spin than HSE06, and rev-vdW-DF2 starts from that. At the charge 0 the same atoms were 0.7 eV lower as another defect, in HSE06, which isn't counted. At the charge -1 the same atoms were 0.7 eV lower as another defect, in r²SCAN+rVV10's rough search, which isn't counted.", "HSE06": 0.16, "screened hybrid": 0.19, "r²SCAN+rVV10": 0.14, "rev-vdW-DF2": 0.27}, {"member": "S_ad", "note": "HSE06's gap is 2.27 eV. In HSE06 the neutral adatom has moved one of the sheet's atoms 1.4 Å off its site, so this isn't a plain adatom's value. At the charge -1 the carrier is lower when spread over the cell in HSE06, where a higher state that holds it is counted. At the charge -1 the same atoms were 1.3 eV lower as another defect, in r²SCAN+rVV10's rough search, which isn't counted.", "HSE06": 1.59, "screened hybrid": 1.6, "r²SCAN+rVV10": 1.39}, {"member": "Cl_ad", "note": "HSE06's gap is 2.27 eV. In HSE06 the neutral adatom has moved one of the sheet's atoms 1.8 Å off its site, so this isn't a plain adatom's value. At the charge -1 the same atoms were 0.2 eV lower as another defect, in r²SCAN+rVV10's rough search, which isn't counted.", "HSE06": 0.38, "screened hybrid": 0.37, "r²SCAN+rVV10": 0.29, "rev-vdW-DF2": 0.34}, {"member": "K_ad", "note": "HSE06's gap is 2.27 eV. A carrier spreads over the cell at one of the two charges, so this value depends on the cell's size. In r²SCAN+rVV10 it moves by -0.30 eV from Γ to the zone's boundary. At the charge -1 the carrier is lower when spread over the cell in HSE06, where a higher state that holds it is counted.", "HSE06": 1.77, "screened hybrid": 1.71, "r²SCAN+rVV10": 1.63}, {"member": "Sc_ad", "note": "HSE06's gap is 2.27 eV. In HSE06 the neutral adatom has moved one of the sheet's atoms 1.4 Å off its site, so this isn't a plain adatom's value. At the charge -1 the same atoms were 0.4 eV lower as another defect, in r²SCAN+rVV10's rough search, which isn't counted.", "HSE06": 0.91, "screened hybrid": 0.93, "r²SCAN+rVV10": 0.71}, {"member": "Ti_ad", "note": "HSE06's gap is 2.27 eV. At the charge 0, r²SCAN+rVV10 has another shape or spin than HSE06, and rev-vdW-DF2 starts from that.", "HSE06": 1.1, "screened hybrid": 1.11, "r²SCAN+rVV10": 1.11}, {"member": "V_ad", "note": "HSE06's gap is 2.27 eV. At the charge -1, r²SCAN+rVV10 has another shape or spin than HSE06, and rev-vdW-DF2 starts from that.", "HSE06": 1.26, "screened hybrid": 1.27, "r²SCAN+rVV10": 1.01, "rev-vdW-DF2": 0.91}, {"member": "Cr_ad", "note": "HSE06's gap is 2.27 eV.", "HSE06": 1.35, "screened hybrid": 1.36, "r²SCAN+rVV10": 1.25}, {"member": "Mn_ad", "note": "HSE06's gap is 2.27 eV. At the charge 0 the same atoms were 0.3 eV lower as another defect, in HSE06, which isn't counted."}, {"member": "Fe_ad", "note": "HSE06's gap is 2.27 eV. At the charge 0, r²SCAN+rVV10 has another shape or spin than HSE06, and rev-vdW-DF2 starts from that.", "HSE06": 0.93, "screened hybrid": 0.91, "r²SCAN+rVV10": 1.26, "rev-vdW-DF2": 1.38}, {"member": "Co_ad", "note": "HSE06's gap is 2.27 eV. In HSE06 the neutral adatom has moved one of the sheet's atoms 1.2 Å off its site, so this isn't a plain adatom's value. At the charge 0, r²SCAN+rVV10 has another shape or spin than HSE06, and rev-vdW-DF2 starts from that.", "HSE06": 1.06, "screened hybrid": 1.05, "r²SCAN+rVV10": 1.32}, {"member": "Ni_ad", "note": "HSE06's gap is 2.27 eV. In HSE06 the neutral adatom has moved one of the sheet's atoms 1.4 Å off its site, so this isn't a plain adatom's value. At the charge -1, r²SCAN+rVV10 has another shape or spin than HSE06, and rev-vdW-DF2 starts from that. At the charge 0 the same atoms were 0.5 eV lower as another defect, in HSE06, which isn't counted.", "HSE06": 0.89, "screened hybrid": 0.91, "r²SCAN+rVV10": 0.53}, {"member": "Cu_ad", "note": "HSE06's gap is 2.27 eV. In HSE06 the neutral adatom has moved one of the sheet's atoms 1.4 Å off its site, so this isn't a plain adatom's value. At the charge -1, r²SCAN+rVV10 has another shape or spin than HSE06, and rev-vdW-DF2 starts from that.", "HSE06": 0.86, "screened hybrid": 0.87, "r²SCAN+rVV10": 0.73, "rev-vdW-DF2": 0.71}, {"member": "Ga_ad", "note": "HSE06's gap is 2.27 eV. A carrier spreads over the cell at one of the two charges, so this value depends on the cell's size. In r²SCAN+rVV10 it moves by -0.31 eV from Γ to the zone's boundary.", "HSE06": 1.27, "screened hybrid": 1.17, "r²SCAN+rVV10": 1.12, "rev-vdW-DF2": 1.46}, {"member": "Ge_ad", "note": "HSE06's gap is 2.27 eV. In HSE06 the neutral adatom has moved one of the sheet's atoms 1.3 Å off its site, so this isn't a plain adatom's value. At the charge 0 the same atoms were 0.2 eV lower as another defect, in HSE06, which isn't counted. At the charge -1 the same atoms were 0.5 eV lower as another defect, in HSE06, which isn't counted.", "HSE06": 1.07, "screened hybrid": 1.0, "r²SCAN+rVV10": 0.87, "rev-vdW-DF2": 0.99}, {"member": "As_ad", "note": "HSE06's gap is 2.27 eV. At the charge 0 the same atoms were 0.3 eV lower as another defect, in HSE06, which isn't counted. At the charge -1 the same atoms were 0.3 eV lower as another defect, in r²SCAN+rVV10's rough search, which isn't counted.", "HSE06": 0.31, "screened hybrid": 0.33, "r²SCAN+rVV10": 0.24, "rev-vdW-DF2": 0.28}, {"member": "Se_ad", "note": "HSE06's gap is 2.27 eV. At the charge -1 the carrier is lower when spread over the cell in HSE06, where a higher state that holds it is counted.", "HSE06": 1.54, "screened hybrid": 1.56, "r²SCAN+rVV10": 1.34}, {"member": "Br_ad", "note": "HSE06's gap is 2.27 eV. In HSE06 the neutral adatom has moved one of the sheet's atoms 1.8 Å off its site, so this isn't a plain adatom's value.", "HSE06": 0.39, "screened hybrid": 0.39, "r²SCAN+rVV10": 0.31, "rev-vdW-DF2": 0.36}, {"member": "Rb_ad", "note": "No such level was found in or near the gap."}, {"member": "Y_ad", "note": "HSE06's gap is 2.27 eV. In HSE06 the neutral adatom has moved one of the sheet's atoms 1.2 Å off its site, so this isn't a plain adatom's value. At the charge 0 the same atoms were 0.1 eV lower as another defect, in HSE06, which isn't counted. At the charge -1 the same atoms were 1.0 eV lower as another defect, in r²SCAN+rVV10's rough search, which isn't counted.", "HSE06": 0.99, "screened hybrid": 1.03, "r²SCAN+rVV10": 0.87, "rev-vdW-DF2": 0.83}, {"member": "Zr_ad", "note": "No such level was found in or near the gap."}, {"member": "Nb_ad", "note": "HSE06's gap is 2.27 eV. At the charge -1 the same atoms were 0.5 eV lower as another defect, in r²SCAN+rVV10's rough search, which isn't counted.", "HSE06": 0.85, "screened hybrid": 0.91, "r²SCAN+rVV10": 0.7, "rev-vdW-DF2": 0.61}, {"member": "Mo_ad", "note": "HSE06's gap is 2.27 eV. In HSE06 the neutral adatom has moved one of the sheet's atoms 1.2 Å off its site, so this level may join two forms. At the charge -1, r²SCAN+rVV10 has another shape or spin than HSE06, and rev-vdW-DF2 starts from that.", "HSE06": 1.25, "screened hybrid": 1.24, "r²SCAN+rVV10": 1.06, "rev-vdW-DF2": 0.71}, {"member": "Ru_ad", "note": "HSE06's gap is 2.27 eV.", "screened hybrid": 1.12, "r²SCAN+rVV10": 0.92, "rev-vdW-DF2": 0.82}, {"member": "Pd_ad", "note": "HSE06's gap is 2.27 eV. At the charge -1 the carrier is lower when spread over the cell in HSE06, where a higher state that holds it is counted.", "HSE06": 1.52, "screened hybrid": 1.52, "r²SCAN+rVV10": 1.39}, {"member": "Ag_ad", "note": "HSE06's gap is 2.27 eV. In rev-vdW-DF2 a carrier spreads over the cell, unlike in HSE06.", "HSE06": 1.26, "screened hybrid": 1.15, "r²SCAN+rVV10": 1.11}, {"member": "In_ad", "note": "HSE06's gap is 2.27 eV. A carrier spreads over the cell at one of the two charges, so this value depends on the cell's size. In r²SCAN+rVV10 it moves by -0.31 eV from Γ to the zone's boundary.", "HSE06": 1.37, "screened hybrid": 1.27, "r²SCAN+rVV10": 1.21, "rev-vdW-DF2": 1.52}, {"member": "Sn_ad", "note": "HSE06's gap is 2.27 eV.", "HSE06": 1.32, "screened hybrid": 1.28, "r²SCAN+rVV10": 1.19}, {"member": "Sb_ad", "note": "HSE06's gap is 2.27 eV. At the charge -1 the same atoms were 0.8 eV lower as another defect, in r²SCAN+rVV10's rough search, though against the neutral state the counted one then gained most of that in the main cell.", "HSE06": 0.32, "screened hybrid": 0.38, "r²SCAN+rVV10": 0.3, "rev-vdW-DF2": 0.08}, {"member": "Te_ad", "note": "HSE06's gap is 2.27 eV. At the charge 0 the same atoms were 1.3 eV lower as another defect, in HSE06, which isn't counted.", "HSE06": 1.21, "screened hybrid": 1.18, "r²SCAN+rVV10": 1.21, "rev-vdW-DF2": 1.3}, {"member": "I_ad", "note": "HSE06's gap is 2.27 eV. In HSE06 the neutral adatom has moved one of the sheet's atoms 1.8 Å off its site, so this isn't a plain adatom's value. At the charge 0, r²SCAN+rVV10 has another shape or spin than HSE06, and rev-vdW-DF2 starts from that.", "HSE06": 0.41, "screened hybrid": 0.42, "r²SCAN+rVV10": 0.36, "rev-vdW-DF2": 0.4}, {"member": "Cs_ad", "note": "HSE06's gap is 2.27 eV. A carrier spreads over the cell at one of the two charges, so this value depends on the cell's size. In r²SCAN+rVV10 it moves by -0.31 eV from Γ to the zone's boundary. At the charge -1 the carrier is lower when spread over the cell in HSE06, where a higher state that holds it is counted.", "HSE06": 1.83, "screened hybrid": 1.78, "r²SCAN+rVV10": 1.69}, {"member": "Hf_ad", "note": "No such level was found in or near the gap."}, {"member": "Ta_ad", "note": "HSE06's gap is 2.27 eV. At the charge 0 the same atoms were 0.3 eV lower as another defect, in HSE06, which isn't counted. At the charge -1 the same atoms were 0.6 eV lower as another defect, in HSE06, which isn't counted.", "HSE06": 0.75, "screened hybrid": 0.81, "r²SCAN+rVV10": 0.63, "rev-vdW-DF2": 0.58}, {"member": "W_ad", "note": "HSE06's gap is 2.27 eV. At the charge -1 the same atoms were 0.5 eV lower as another defect, in HSE06, which isn't counted.", "HSE06": 1.15, "screened hybrid": 1.17, "r²SCAN+rVV10": 1.0, "rev-vdW-DF2": 0.99}, {"member": "Re_ad", "note": "HSE06's gap is 2.27 eV. At the charge -1 the same atoms were 0.3 eV lower as another defect, in r²SCAN+rVV10, which isn't counted.", "screened hybrid": 1.01, "r²SCAN+rVV10": 0.96, "rev-vdW-DF2": 0.99}, {"member": "Pt_ad", "note": "HSE06's gap is 2.27 eV.", "HSE06": 1.25, "screened hybrid": 1.24, "r²SCAN+rVV10": 1.1}, {"member": "Au_ad", "note": "HSE06's gap is 2.27 eV.", "HSE06": 0.87, "screened hybrid": 0.88, "r²SCAN+rVV10": 0.76, "rev-vdW-DF2": 0.75}, {"member": "Bi_ad", "note": "HSE06's gap is 2.27 eV. At the charge -1 the carrier is lower when spread over the cell in HSE06 and r²SCAN+rVV10, where a higher state that holds it is counted. At the charge -1 the same atoms were 0.6 eV lower as another defect, in r²SCAN+rVV10's rough search, which isn't counted.", "HSE06": 1.59, "screened hybrid": 1.72, "r²SCAN+rVV10": 1.45}]}]}